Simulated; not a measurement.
{"material": "amorphous Si₇₉Al₂₁ oxynitride with 13% N", "nominal_atomic_percent": {"Al": 7.56, "N": 8.32, "O": 55.7, "Si": 28.42}, "how_its_cells_were_made": "The learned potential PET-MAD-S 1.6 cooled 6 melts of about 100 atoms (starting temperature 3900 to 4500 K) at 85 to 98 K/ps, with its pressure corrected to DFT's, to 45% of their starting temperature, and then to 300 K in a few ps. VASP, in r²SCAN+rVV10 without spin, then relaxed each glass's atoms and volume at 0 K. Springs kept the hot anions from pairing. So fast a quench leaves more disorder than a real glass has, and the composition may really crystallise or unmix.", "cell": "Number 1 of 6. One cell's values scatter about the glass's.", "atoms_in_the_cell": {"Al": 8, "N": 8, "O": 56, "Si": 28}, "structure": {"method": "A learned potential's quench, last relaxed in r²SCAN+rVV10 by our DFT code.", "cubic_cell_side_angstrom": 10.777, "positions_angstrom": {"Al": [[0.6, 4.49, 9.77], [0.72, 4.35, 2.21], [2.13, 2.23, 5.72], [9.41, 9.84, 10.33], [10.68, 1.37, 1.23], [5.04, 2.85, 1.49], [8.46, 5.67, 5.95], [5.91, 2.83, 9.74]], "N": [[3.51, 0.81, 6.2], [5.3, 1.91, 8.27], [5.91, 2.93, 5.69], [3.27, 3.39, 6.6], [3.52, 10.48, 8.71], [2.85, 9.13, 6.17], [3.95, 5.06, 8.65], [3.93, 1.65, 2.2]], "O": [[8.03, 4.88, 7.44], [2.69, 4.02, 2.86], [4.53, 5.03, 4.59], [8.73, 2.88, 5.26], [8.96, 6.59, 1.96], [5.94, 6.92, 9.08], [3.94, 8.23, 10.13], [10.67, 8.92, 0.27], [7.57, 8.8, 6.04], [0.85, 7.31, 6.95], [0.93, 6.02, 2.45], [3.33, 10.27, 0.85], [9.99, 0.85, 10.35], [10.19, 5.01, 5.96], [5.46, 10.55, 10.1], [6.12, 10.23, 7.54], [9.62, 1.14, 7.77], [0.49, 2.64, 6.05], [10.08, 5.35, 8.77], [7.58, 8.65, 2.83], [3.09, 6.27, 6.39], [10.4, 4.62, 0.68], [4.52, 5.89, 0.27], [10.62, 3.82, 3.65], [9.08, 7.35, 4.59], [2.09, 4.77, 10.63], [1.08, 10.7, 7.6], [7.36, 0.64, 5.46], [8.64, 3.06, 9.35], [5.2, 4.35, 2.26], [6.49, 4.38, 9.16], [5.69, 10.27, 2.04], [3.51, 6.51, 2.74], [9.54, 9.5, 8.63], [2.0, 1.77, 4.08], [6.6, 2.38, 0.69], [1.18, 2.6, 1.64], [7.25, 5.21, 4.81], [9.26, 7.02, 6.97], [1.75, 7.45, 4.46], [4.39, 3.32, 10.64], [0.73, 0.03, 1.89], [8.08, 4.19, 1.84], [5.65, 5.54, 6.78], [1.37, 5.0, 7.84], [9.14, 1.79, 1.82], [1.87, 8.41, 1.99], [6.12, 7.95, 0.8], [5.36, 9.78, 5.1], [8.24, 5.58, 10.37], [3.43, 10.16, 3.54], [7.95, 9.84, 0.49], [7.02, 2.24, 3.3], [10.02, 9.62, 6.1], [10.22, 8.77, 2.86], [0.45, 2.82, 9.32]], "Si": [[9.09, 8.31, 5.96], [6.63, 10.09, 6.02], [2.0, 7.09, 2.9], [6.85, 9.24, 1.49], [5.18, 7.26, 10.49], [5.86, 4.67, 5.42], [8.36, 4.68, 8.98], [10.76, 5.94, 7.32], [4.61, 2.34, 6.73], [5.18, 0.26, 8.56], [5.57, 5.52, 8.36], [2.63, 10.41, 7.31], [10.24, 10.42, 7.53], [7.29, 2.18, 4.93], [8.95, 7.81, 3.0], [3.79, 10.14, 5.11], [2.93, 4.92, 7.29], [4.14, 10.75, 2.18], [3.94, 9.83, 10.22], [8.92, 5.29, 1.02], [0.51, 9.23, 1.72], [2.47, 2.35, 2.69], [10.25, 3.47, 5.15], [4.03, 5.02, 3.08], [3.63, 4.77, 10.28], [7.81, 2.62, 1.91], [2.17, 7.55, 6.0], [9.89, 1.99, 9.13]]}}, "density": {"method": "The volume that VASP's r²SCAN+rVV10 gave after the learned potential's quench.", "known_error": "It was 4% from the measured density (root mean square) in 45 oxide glasses and dense films.", "g_per_cm3": 2.67}, "thermal_conductivity": {"method": "Calculated by the harmonic theory of Allen and Feldman, in r²SCAN+rVV10 without spin, by our plane-wave PAW DFT code. That relaxed the cell's atoms again at its volume, to 0.003 eV/Å, and found its force constants by perturbation theory, at 500 eV and Γ. They were interpolated to 4×4×4 wavevectors, with the long-ranged forces of the Born charges. A mode's diffusivity sums its couplings to the others by the heat flux, and we gave that sum's delta function a Gaussian's standard deviation of 1.6 meV, which is four spacings of the lower half of the modes. The modes have Bose–Einstein statistics, and the structure is frozen at every temperature. Anharmonicity, the long free paths of sound waves, any electrons' heat and a film's interfaces are left out.", "known_error": "It usually reads low, and it failed its check on films. For about 55 bulk oxide glasses at room temperature, it gave a median 0.8 of the measured value, and 0.65 to 1.1 for eight in ten. About a quarter of those were measured as diffusivities, which we multiplied by our own heat capacities. For 19 oxide and nitride films the median was 0.8 too, but that range was 0.5 to 1.6, and it predicted the changes between one laboratory's films no better than assuming none. In–Zn and In–Ga–Zn oxides read 0.45 to 0.75, and no oxide of Hf or Zr could be checked. Other temperatures are nearly unchecked, and the cold values can be much lower still, as Si₃N₄'s was at 100 K.", "at_300_k_w_per_m_k": 1.07, "along_x_y_and_z_at_300_k_w_per_m_k": [1.12, 1.07, 1.04], "by_temperature_w_per_m_k": {"100 K": 0.469, "150 K": 0.695, "200 K": 0.86, "250 K": 0.981, "300 K": 1.07, "400 K": 1.2, "500 K": 1.27, "600 K": 1.32}}, "dielectric_response": {"method": "Perturbation theory in r²SCAN+rVV10 by our DFT code, on a shifted 2×2×2 mesh, with the ions' part from the harmonic modes at Γ. One soft mode can dominate that part in a cell.", "known_error": "These weren't themselves checked against measurements. In 356 oxide cells both constants were a median 2% above those of a method in VASP, whose static constant erred by about 25% against measured oxides. That one was 1.6 to 1.8 times too high for five of nine films with much La or Zr, and only 0.4 to 0.6 of the four highest measured constants, those of Nb₂O₅, SrTa₂O₆, LaLuO₃ and a bismuth borate.", "electronic_dielectric_constant": 2.58, "static_dielectric_constant": 5.69, "mean_born_charges_e": {"Al": 2.76, "N": -2.08, "O": -1.72, "Si": 3.25}}, "run_times": ["r²SCAN+rVV10 relaxation, perturbation theory with a field and Allen–Feldman sums in our DFT code (100 atoms): 384 s on 16 vCPUs (AMD EPYC)."]}